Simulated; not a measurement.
{"formula": "ScNi4Si2", "space_group": "P4_2/mnm", "property": "orbital make-up of the electronic states", "method": {"name": "r²SCAN, with Löwdin's projections of the states", "program": "our DFT code", "known_error": "In our tests on 61 crystals, our DFT code and VASP agreed within 0.05 eV on a centre and 1 point on a share nine times in ten, but another choice of orbitals often changes a share by 10 to 60% of itself, and typically moves a centre by 0.1 eV, or by 0.3 for an early metal's d and 0.7 for a metal's p."}, "notes": ["Our DFT code projects the states on free atoms' orbitals, made orthogonal by Löwdin's method, and our own script averages over energy, so counts and shares are approximate.", "A shell's centre is the mean energy of the middle 80% of its filled states, over all its element's atoms, and its marks are the means around their 10% and 90% points. Its count includes its share of the bonds, so a formally empty shell has one too.", "Energies are from the Fermi level, and states are counted down to −12 eV, or −17 for Sc 3d and Si 3p. A shell may have gaps between its marks, so its centre is a mean and needn't be a level. Weight in a distant band can pull a mark far out, and the centre too.", "Densities of states are of both spins, and are converged to about 5%, except beside narrow peaks and in dips. Those at the Fermi level are averaged over about 0.1 eV, so beside a steep edge they take in its tail.", "The rest of the states lies in shells that aren't named, such as most elements' outer s, or in no orbital, as between the atoms. Most metals' empty p shells aren't projected on, so their neighbours' counts and shares take in part of that weight.", "The d shell of Sc is wide enough to take in part of the neighbours' states, so its weight in the filled states and at the Fermi level can be too high."], "values": {"filled_shells": {"Sc 3d": {"electrons_per_atom": 2.0, "centre_eV": -2.57, "lower_mark_eV": -7.0, "upper_mark_eV": -0.3}, "Ni 3d": {"electrons_per_atom": 8.9, "centre_eV": -2.31, "lower_mark_eV": -4.1, "upper_mark_eV": -0.9}, "Si 3p": {"electrons_per_atom": 3.2, "centre_eV": -4.15, "lower_mark_eV": -6.2, "upper_mark_eV": -1.3}}, "states_at_the_fermi_level_per_eV_per_atom": 0.79, "mean_states_per_eV_per_atom_in_ranges_from_the_fermi_level": {"−1.5 to 0 eV": 1.09, "−0.3 to 0 eV": 0.68, "0 to 0.3 eV": 0.68, "0 to 1.5 eV": 0.51}, "shares_at_the_fermi_level_percent": {"Ni 3d": 57, "Si 3p": 19, "Sc 3d": 16, "the rest": 8}, "states_at_the_fermi_level_per_eV_per_atom_of_its_element": {"Sc 3d": 0.9, "Ni 3d": 0.8, "Si 3p": 0.52}}, "structure": {"cell": {"a": 6.98, "c": 3.586}, "sites": [["Sc", "2a", 0, 0, 0], ["Ni", "8i", 0.1634, 0.584, 0], ["Si", "4f", 0.2779, 0.2779, 0]], "relaxed_in": "r²SCAN", "starting_structure": "a calculated one from the Alexandria database"}, "ground_state": {"method": "r²SCAN", "program": "our DFT code", "energy_above_hull_meV_per_atom": 41, "magnetic_order": "none"}, "notes_on_the_results": {"notes": ["Within 1.5 eV of the Fermi level the density of states, per eV and atom and averaged over about 0.1 eV, is highest (1.89) at −1.35 eV. Within 1.5 eV of the Fermi level it is lowest (0.28) at +1.20 eV."]}, "run_times": {"this_property": ["Our DFT code, r²SCAN single point with density of states (14 atoms, 250 k-points, 1,800-point k-mesh for the density of states): 23 s on 16 vCPUs (AMD EPYC)."]}}